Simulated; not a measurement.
{"formula": "Pb4(BO3)2(SO4)", "space_group": "P2_1/c", "property": "relaxed structure and ground state", "method": {"name": "LAK", "program": "VASP 6.6.1", "in_general": "The crystal is relaxed with density functional theory in VASP, a plane-wave PAW code, using LAK, a meta-GGA functional, with spin. DFT starts from a learned potential's guess (PET-MAD or PET-OMat) where that lies near the starting structure, and from the starting structure too where the guess goes far. A few collinear magnetic orders are tried wherever a moment survives, and the relaxation keeps the starting symmetry unless such an order lowers it. All this is at 0 K, for perfectly ordered crystals, without zero-point energy, spin–orbit coupling, a Hubbard U or long-range dispersion forces. VASP gives the energies, forces and stresses, and our own optimiser moves the atoms and the cell, with the stress corrected for the finite cutoff.", "caveats": ["Spin–orbit coupling, which is left out, may narrow this gap. In our tests on 186 insulators with lead, pooled over methods from PBE and r²SCAN to hybrids and G₀W₀, it took 0.3 eV off the gap in the median, and up to 1.4."]}, "structure": {"cell": {"a": 7.023, "b": 16.129, "c": 9.728, "beta": 110.23}, "sites": [["Pb", "4e", 0.0005, 0.1823, 0.4238], ["Pb", "4e", 0.1422, 0.0606, 0.7948], ["Pb", "4e", 0.3501, 0.0709, 0.2043], ["Pb", "4e", 0.4487, 0.6717, 0.9068], ["B", "4e", 0.2065, 0.2463, 0.2306], ["B", "4e", 0.2647, 0.5029, 1], ["S", "4e", 0.2827, 0.6315, 0.5085], ["O", "4e", 0.0617, 0.2007, 0.7466], ["O", "4e", 0.0863, 0.5956, 0.501], ["O", "4e", 0.1808, 0.5075, 0.8482], ["O", "4e", 0.2349, 0.0664, 0.574], ["O", "4e", 0.2596, 0.2463, 0.1078], ["O", "4e", 0.285, 0.1847, 0.3363], ["O", "4e", 0.2917, 0.7214, 0.5465], ["O", "4e", 0.3119, 0.6219, 0.3655], ["O", "4e", 0.3813, 0.5687, 0.0734], ["O", "4e", 0.4493, 0.5895, 0.6267]], "relaxed_in": "LAK", "starting_structure": "a measured one from the Crystallography Open Database", "before_relaxation": {"space_group": "P2_1/c", "cell": {"a": 6.936, "b": 15.878, "c": 9.605, "beta": 110.77}, "sites": [["Pb", "4e", 0.0065, 0.1779, 0.4249], ["Pb", "4e", 0.1447, 0.0603, 0.7964], ["Pb", "4e", 0.3497, 0.0714, 0.2047], ["Pb", "4e", 0.4379, 0.6756, 0.9053], ["B", "4e", 0.2041, 0.2479, 0.2257], ["B", "4e", 0.263, 0.5039, 0.9989], ["S", "4e", 0.2847, 0.6338, 0.512], ["O", "4e", 0.0576, 0.1973, 0.7388], ["O", "4e", 0.0853, 0.5986, 0.4966], ["O", "4e", 0.1791, 0.5066, 0.8438], ["O", "4e", 0.2309, 0.0648, 0.5754], ["O", "4e", 0.2607, 0.2471, 0.1042], ["O", "4e", 0.2796, 0.1848, 0.3329], ["O", "4e", 0.2956, 0.7232, 0.5596], ["O", "4e", 0.3177, 0.631, 0.369], ["O", "4e", 0.3844, 0.5701, 0.0724], ["O", "4e", 0.4489, 0.589, 0.6284]]}}, "values": {"volume_Å3_per_atom": 15.21, "density_g_per_cm3": 6.7, "formation_energy_eV_per_atom": -1.878, "band_gap_eV": 3.44, "least_direct_gap_eV": 3.56, "magnetic_order": "none"}, "measured": ["Measured at 294 K: a = 6.936 Å, b = 15.878 Å, c = 9.605 Å and β = 110.77° (Ruan et al., Journal of Solid State Chemistry, 2018; COD 1561146). The relaxed volume is 4.5% larger. In the measured cell, the relaxed fractional coordinates put every atom within 0.16 Å of its measured place."], "notes_on_the_results": {"notes": ["Relaxed Pb₄(BO₃)₂(SO₄): space group P2_1/c, 68 atoms in the primitive cell, 15.21 Å³ per atom, 6.70 g/cm³", "Neighbours: Pb1 has 5 O at 2.36 to 2.69 Å [2 more O at 3.03 to 3.07 Å]. Pb2 and Pb4 have 5 O at 2.34 to 3.01 Å [more O from 3.03 Å]. Pb3 has 7 O (3 at 2.33 to 2.47 and 4 at 2.81 to 3.05 Å) [1 more O at 3.47 Å]. B1 and B2 have 3 O at 1.37 to 1.40 Å. S has 4 O (1 at 1.47, 1 at 1.48 and 2 at 1.49 Å). O1 has 1 B at 1.38 Å and 2 Pb at 2.34 and 2.69 Å. O2 and O10 have 1 S at 1.47 to 1.49 Å and 2 Pb at 2.74 to 3.05 Å. O3 and O9 have 1 B at 1.38 to 1.39 Å and 2 Pb at 2.33 to 2.48 Å. O4 and O6 have 1 B at 1.38 to 1.40 Å and 3 Pb at 2.37 to 2.75 Å. O5 has 1 B at 1.37 Å and 3 Pb (1 at 2.36, 1 at 2.48 and 1 at 2.98 Å). O7 has 1 S at 1.49 Å and 2 Pb at 2.66 and 2.67 Å. O8 has 1 S at 1.48 Å and 1 Pb at 2.81 Å (S–O–Pb 131°). The shortest Pb–B distance is 2.93 Å and Pb–Pb 3.65 Å.", "Formation energy: −1.878 eV per atom, from fcc Pb (space group Fm-3m), α-rhombohedral B (space group R-3m), orthorhombic S₈ (space group Fddd) and O₂ molecules.", "Magnetism: no moments survive from a start with parallel spins.", "Band gap (LAK): 3.44 eV, indirect, from the zone-boundary point k = (0, 0.5, 0.5) to Γ. The least direct gap is 3.56 eV, at Γ. Spin–orbit coupling, which is left out, may narrow this gap. In our tests on 186 insulators with lead, pooled over methods from PBE and r²SCAN to hybrids and G₀W₀, it took 0.3 eV off the gap in the median, and up to 1.4. Here k is in the reciprocal axes of the conventional cell."]}, "run_times": {"this_calculation": ["The learned potential PET-MAD, first guess at the structure, which DFT may not use (68 atoms): 17 s on 4 vCPUs (Intel Xeon).", "VASP, LAK single point (68 atoms, 6 k-points, spin-polarised, light settings): 22 min on 16 vCPUs (AMD EPYC).", "The learned potential PET-OMat, finite-difference Hessian to precondition DFT's relaxation, 2 runs (68 atoms): 24 to 33 s each on 4 vCPUs.", "VASP, LAK relaxation (68 atoms, 6 k-points, 9 steps): 95 min on 16 vCPUs (AMD EPYC).", "VASP, LAK relaxation (68 atoms, 24 k-points, 3 steps): 2.3 h on 32 vCPUs (AMD EPYC).", "VASP, LAK single point with band energies (68 atoms, 12 k-points, bands at 74 k-points): 3.3 h on 16 vCPUs (AMD EPYC).", "Together these used 157 vCPU-hours."]}}